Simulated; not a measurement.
{"formula": "Y3Au3Sb4", "space_group": "I-43d", "property": "point defect", "of": {"defect": "interstitial H"}, "method": {"name": "r²SCAN supercell at one k-point, searched from several starting structures in PBEsol, corrected for its size, and set against HSE06's band edges", "program": "VASP 6.6.1, with our DFT code for the band edges and the permittivity, and pydefect 0.10.1 for the correction", "known_error": "Hydrogen's levels were 0.07 eV from measured ones on average in eight semiconductors; formation energies were 0.5 eV off for Schottky and Frenkel pairs, nearly all in halides, and a like calculation of neutral oxygen vacancies was 0.8 eV off."}, "notes": ["Charges from +1 to −1 were calculated, in a supercell of 60 atoms whose images lie 9.9 Å apart. There, at one mean-value k-point, away from Γ, VASP relaxed eleven defect structures with PBEsol, and then, with r²SCAN, the best at each charge that the defect held. A relaxation stops, often at its first step in the second functional, once it is predicted to gain under 4 meV more in the first or 8 meV in the second, and that gain is counted. One that runs out of steps may have up to 50 meV left. The size correction (after Kumagai and Oba) uses a static permittivity of 31.", "H₂ is taken as no richer than at 1000 K and 1 bar, and all else is at 0 K.", "Only its likeliest places were calculated, so a lower one may have been missed. Only the nearest neighbours are listed, so longer bonds may be left out."], "caution": "The crystal's structure or ground state is in some doubt; see the notes after the results.", "structure": {"cell": {"a": 9.908}, "sites": [["Y", "12a", 0.375, 0, 0.25], ["Au", "12b", 0.875, 0, 0.25], ["Sb", "16c", 0.0867, 0.0867, 0.0867]], "relaxed_in": "r²SCAN", "starting_structure": "a measured one from the Crystallography Open Database"}, "values": {"host_band_gap_eV": 0.97, "stable_charges": [1, 0], "transition_levels": [{"charges": "+1/0", "above_valence_band_eV": 0.96, "below_conduction_band_eV": 0.01, "kind": "shallow donor"}], "formation_energy_with_fermi_level_at_valence_band_top_eV": {"+1": 0.81, "0": 1.78, "-1": 2.92}, "formation_energy_with_fermi_level_in_mid_gap_eV": 1.3, "growth_for_these_energies": {"favours_the_defect": "most", "chemical_potentials_from_elements_at_0_K_eV": {"H": -0.71}, "in_equilibrium_with": ["H₂ gas at 1000 K and 1 bar"]}}, "ground_state": {"method": "r²SCAN", "program": "our DFT code", "energy_above_hull_meV_per_atom": 0, "magnetic_order": "none"}, "notes_on_the_results": {"notes": ["Aligned by the mean electrostatic potential, HSE06's valence-band top lies 0.16 eV below r²SCAN's, and its conduction-band bottom 0.02 eV above r²SCAN's, whose gap is 0.79 eV with the supercell's settings. These values leave out spin–orbit coupling, which narrows the ground state's gap by 0.07 eV. Unless it is said below, a deep level stays put while those edges move, so its depth changes by that edge's shift.", "The level (+1/0) is shallow: no deeper state of its electron was found by a search that began in PBEsol, and a hydrogen-like model with a calculated band mass of 0.33 free-electron masses binds it by under 0.01 eV. No negative state was found to be stable in the gap (though the crossing (+1/−1) lies only 0.08 eV inside the conduction band).", "At a charge of +1, it has 1 Sb at 1.81 Å.", "At a charge of −1 it or the atoms near it can rearrange, but the best such structure that was found misses being stable by 0.17 eV where it comes nearest: it has 2 Y at 2.07 to 2.13 Å and 2 Sb at 2.34 to 2.45 Å.", "The remaining notes are on the crystal's structure and ground state.", "Without spin–orbit coupling, a narrow gap in r²SCAN of a compound of Sb, Te, Hg or Tl can be too wide as well as too narrow."]}, "run_times": {"this_property": ["Our DFT code, r²SCAN single point (20 atoms, 3×3×3 k-mesh): 10 s on 4 vCPUs (AMD EPYC).", "Our DFT code, HSE06 single point with band energies (20 atoms, 32 k-points, bands at 1 k-point): 2.7 min on 16 vCPUs (AMD EPYC).", "Our DFT code, r²SCAN single point with band energies (20 atoms, 32 k-points, bands at 4 k-points): 15 s on 4 vCPUs (AMD EPYC).", "Our DFT code, r²SCAN DFPT Γ-point phonons, permittivity and Born charges with their ground state (20 atoms, 4×4×4 k-mesh, further k-points of its own for the field's response): 4.9 min on 16 vCPUs (AMD EPYC).", "pydefect, finite-size charge corrections, 11 runs: 2 to 3 s each on 4 vCPUs (AMD EPYC), summing to 32 s.", "Its runs, timed or not, include those on the perfect crystal, and any on an element, but not those behind its hull of competing phases."]}}